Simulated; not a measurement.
{"formula": "Pb2MnUO6", "space_group": "C2/m", "property": "magnetic ground state among collinear orders", "method": {"name": "r²SCAN+U (U = 1.7 eV on Mn and 1 eV on uranium)", "program": "dft", "known_error": "On oxides and halides with a U in our tests, it told rightly whether a magnet has a net moment or is an antiferromagnet in 158 of 184, missed measured ordered moments by 0.3 μB on average, and gave an order to 10 of 11 that really have none."}, "notes": ["The moments are spins alone, and a site's is that within a sphere whose radius is about 0.4 of its atom's shortest bond.", "The values with spin–orbit coupling rest on a further run, with no atom moved and the spins started along c. All the others leave it out.", "In our tests on oxides of divalent Mn or Ni, the gap in r²SCAN with a U was mostly too narrow, by up to 1.8 eV."], "caution": "Some of these results are doubtful; see the notes after them.", "values": {"magnetic_order": "ferromagnetic", "kind_of_order_is_decided_in_this_method": true, "net_moment_μB_per_formula_unit": 5.0, "magnetisation_T": 0.4, "site_moments_μB": {"Mn": 4.22, "U": 0.16}, "with_spin_orbit": {"sizes_of_spin_moments_μB": {"Mn": 4.22, "U": 0.15}, "net_spin_moment_μB_per_formula_unit": 4.98}, "without_it_on_the_same_k_points": {"sizes_of_spin_moments_μB": {"Mn": 4.22, "U": 0.16}, "net_spin_moment_μB_per_formula_unit": 5.0}, "list_of_orders": [{"order": "parallel spins", "energy_meV_per_magnetic_atom": 0}, {"order": "spins opposed in half of the Mn–Mn pairs at 5.85 Å, half at 5.93 Å and all at 6.09 Å", "energy_meV_per_magnetic_atom": 0.7}, {"order": "spins opposed in all of the Mn–Mn pairs at 5.85 Å, all at 5.93 Å and none at 6.09 Å", "energy_meV_per_magnetic_atom": 2.0}, {"order": "spins opposed in 1/4 of the Mn–Mn pairs at 5.85 Å, 1/4 at 5.93 Å and none at 6.09 Å", "energy_meV_per_magnetic_atom": 4.1}]}, "structure": {"cell": {"a": 10.103, "b": 5.893, "c": 6.086, "beta": 125.89}, "sites": [["Pb", "4i", 0.254, 0, 0.795], ["Mn", "2a", 0, 0, 0], ["U", "2d", 0, 0.5, 0.5], ["O", "4i", 0.2643, 0, 0.344], ["O", "8j", 0.0576, 0.2505, 0.8049]], "relaxed_in": "r²SCAN+U (U = 1.7 eV on Mn and 1 eV on uranium)", "starting_structure": "a calculated one from the Alexandria database"}, "ground_state": {"method": "r²SCAN+U", "program": "dft", "energy_above_hull_meV_per_atom": 49}, "notes_on_the_results": {"notes": ["By their coarse meshes of k-points, the list's energies can be several meV off.", "The pairs that O bridges at over 140° are Mn–O–U at 4.09 Å (153°) and 4.24 Å (155°).", "This is the lowest state found from seven collinear starts. The list's distances and energies, per Mn, are from rougher runs with fewer k-points, on the structure relaxed from parallel spins. With the full k-points, and relaxed only where that promised a gain, the best other state lies 0.7 meV per Mn higher. The list leaves out further states, from +7.8 up."]}}